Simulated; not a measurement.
{"formula": "TiInBi", "space_group": "Fddd", "property": "relaxed structure and formation energy", "method": {"name": "r²SCAN", "program": "dft", "known_error": "On compounds other than oxides and halides in our tests, it missed measured formation enthalpies by 0.06 eV per atom and volumes by 1.6% on average. Its competing phases and elements may have used any of our builds. Put on one zero, their energies agreed within 0.13 meV per atom in nine of ten, but about one magnetic run in fifty ended in another state."}, "notes": ["A learned potential took the relaxation's first steps, and DFT finished it. No distortion of lower symmetry was looked for, except any that an order of spins or orbitals brings, so the crystal may be unstable against one.", "The values with spin–orbit coupling rest on a further run, with no atom moved and the spins started along c. All the others leave it out. In our tests on four compounds of Pb, formation energies lay 0.12 eV per atom below measured enthalpies on average without the coupling, and 0.03 below with it.", "The hull is built from a list of measured and predicted phases of these elements, in the same method. Most of those were relaxed by a learned potential and then loosely by DFT, which in a few left the potential's cell as it was.", "In our tests the cohesive energies of 22 transition metals missed by 0.4 eV per atom on average, and a compound carries its elements' errors in proportion.", "Without spin–orbit coupling, which lowers free atoms of Tl, Pb, Bi and Po, the cohesive energy is too high.", "The states at the Fermi level are averaged over about 0.1 eV.", "The formation energy is relative to ω-Ti (lower in r²SCAN than its usual form), tetragonal In and rhombohedral Bi.", "Our list of phases has no other structure of this formula, so none was compared."], "caution": "Some of these results are doubtful; see the notes after them.", "structure": {"origin_choice": 2, "cell": {"a": 5.839, "b": 10.066, "c": 19.449}, "sites": [["Ti", "16g", 0.125, 0.125, 0.2524], ["In", "16g", 0.125, 0.125, 0.5289], ["Bi", "16f", 0.125, 0.2925, 0.125]], "relaxed_in": "r²SCAN", "before_relaxation": {"source": "a calculated one from the Alexandria database", "space_group": "Fddd", "origin_choice": 2, "cell": {"a": 5.862, "b": 10.085, "c": 19.493}, "sites": [["Ti", "16g", 0.125, 0.125, 0.2523], ["In", "16g", 0.125, 0.125, 0.5316], ["Bi", "16f", 0.125, 0.2933, 0.125]]}}, "values": {"formation_energy_eV_per_atom": -0.123, "energy_above_hull_meV_per_atom": 91, "cohesive_energy_eV_per_atom": 3.25, "band_gap_eV": 0.0, "states_at_fermi_level_per_eV_per_atom": 0.67, "unenhanced_sommerfeld_coefficient_mJ_per_K2_per_mol_of_atoms": 1.58, "density_g_per_cm3": 8.64, "volume_Å3_per_atom": 23.82, "magnetic_order": "antiferromagnetic", "kind_of_order_is_decided_in_this_method": false, "net_moment_μB_per_formula_unit": 0.0, "formation_energy_with_spin_orbit_eV_per_atom": -0.102, "band_gap_with_spin_orbit_eV": 0.0, "states_at_fermi_level_with_spin_orbit_per_eV_per_atom": 0.67, "dimensions_of_bonding": 3, "is_polar": false, "nearest_neighbours_Å": {"Ti–Ti": 2.91, "Ti–Bi": 2.92, "Ti–In": 2.95}, "neighbours": {"Ti": "2 Ti at 2.91 Å, 4 Bi (2 at 2.92 and 2 at 3.00 Å) and 4 In (2 at 2.95 and 2 at 2.98 Å)", "In": "4 Ti (2 at 2.95 and 2 at 2.98 Å), 3 In (2 at 3.12 and 1 at 3.74 Å) and 2 Bi at 3.43 Å", "Bi": "4 Ti (2 at 2.92 and 2 at 3.00 Å), 3 Bi (2 at 3.36 and 1 at 3.37 Å) and 2 In at 3.43 Å"}, "lowest_mixture_of_other_formulas": [{"formula": "Ti8Bi9", "space_group": "P4/nmm", "share_of_atoms": 0.488, "formation_energy_eV_per_atom": -0.227, "structure_is_from": "the Materials Project"}, {"formula": "Ti2In5", "space_group": "P4/mbm", "share_of_atoms": 0.362, "formation_energy_eV_per_atom": -0.251, "structure_is_from": "the Materials Project"}, {"formula": "InBi", "space_group": "F-43m", "share_of_atoms": 0.149, "formation_energy_eV_per_atom": -0.087, "structure_is_from": "the Materials Project"}], "energy_above_that_mixture_meV_per_atom": 91}, "notes_on_the_results": {"notes": ["The InBi in the mixture lies 63 meV per atom below a measured form, which is in space group P4/nmm (COD 9008957).", "The magnetic order is undecided, since the lowest states are too close to rank with confidence. DFT often gives a metal weak moments that the real one lacks, so this one's may not be real."]}, "run_times": {"relaxation_and_ground_state": ["The learned potential PET-MAD, first guess at the structure, which DFT may not use (12 atoms): 10 s on 4 vCPUs (Intel Xeon).", "r²SCAN single point, 5 runs (12 atoms): from 9 s (135 k-points, light settings) to 50 s (135 k-points, spin-polarised, light settings) on 4 vCPUs, summing to 2.2 min.", "r²SCAN single point, 9 runs (spin-polarised): from 12 s (12 atoms, 135 k-points, light settings) to 44 s (12 atoms, 300 k-points) on 16 vCPUs, summing to 3.2 min.", "r²SCAN relaxation (12 atoms, 135 k-points, spin-polarised, 6 steps): 27 s on 16 vCPUs (AMD EPYC).", "r²SCAN single point (12 atoms, 135 k-points, spin-polarised, light settings): 3.5 min on 4 vCPUs (AMD EPYC).", "r²SCAN single point with band energies (12 atoms, 300 k-points, bands at 244 k-points, spin-polarised): 84 s on 16 vCPUs (AMD EPYC).", "r²SCAN single point with density of states (12 atoms, 75 k-points, 600-point k-mesh for the density of states, spin-polarised): 19 s on 16 vCPUs (AMD EPYC).", "r²SCAN+SOC single point with density of states (12 atoms, 75 k-points, 600-point k-mesh for the density of states): 71 s on 16 vCPUs (AMD EPYC).", "Together these used 2.1 vCPU-hours."]}}